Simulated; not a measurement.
{"formula": "BaSrCoO4", "space_group": "P2_1/m", "property": "band gap and magnetic moments under pressure", "method": {"name": "r²SCAN+U (U = 2.3 eV on Co), from cells of slightly less and more volume with the shape and atoms relaxed, at 0 K", "program": "dft", "known_error": "In our tests of r²SCAN on nine mostly stiff crystals without moments, the gap's dE/d ln V was on average 1.0 eV from the measured one and its dE/dP 7 meV per GPa, though a soft crystal's error per GPa can be many times that, and those tests say nothing of a magnet's slopes."}, "notes": ["The remaining notes are on the crystal's structure and ground state.", "In our tests on oxides, the gap in r²SCAN with a U missed measured ones by 0.5 eV on average, and was about as often too wide as too narrow.", "r²SCAN+U can choose the wrong magnetic order, or give one to a crystal that really has none."], "caution": "Some of these results are doubtful; see the notes after them.", "structure": {"cell": {"a": 5.803, "b": 5.835, "c": 7.318, "beta": 108.9}, "sites": [["Ba", "2e", 0.2086, 0.25, 0.428], ["Sr", "2e", 0.2988, 0.25, 0.961], ["Co", "2e", 0.7378, 0.25, 0.8078], ["O", "2e", 0.9116, 0.25, 0.0573], ["O", "2e", 0.9333, 0.25, 0.6614], ["O", "4f", 0.4695, 0.5119, 0.2428]], "relaxed_in": "r²SCAN+U (U = 2.3 eV on Co)", "starting_structure": "a calculated one from the Alexandria database"}, "values": {"gap_slope_with_pressure_meV_per_GPa": null, "gap_slope_with_log_volume_eV": null, "least_direct_gap_slope_with_log_volume_eV": null, "log_moment_slope_with_log_volume": null, "hydrostatic_bulk_modulus_GPa": null}, "ground_state": {"method": "r²SCAN+U", "program": "dft", "energy_above_hull_meV_per_atom": 50, "band_gap_eV": 1.95, "magnetic_order": "antiferromagnetic"}, "notes_on_the_results": {"notes": ["Under pressure the cell has a strain that costs next to nothing, so no slope is given.", "Its elastic constants didn't settle whether the structure is mechanically stable, and these results are for it with its symmetry kept."]}, "run_times": {"this_property": ["r²SCAN+U relaxation in a fixed cell, 7 runs (28 atoms, 96 k-points, spin-polarised): from 82 s (4 steps) to 1.9 min (5 steps) on 16 vCPUs (AMD EPYC), summing to 12 min."]}}